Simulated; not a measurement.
{"formula": "MnNiSb", "space_group": "F-43m", "property": "relaxed structure and ground state", "method": {"name": "MS2", "program": "VASP 6.6.1", "in_general": "The crystal is relaxed with density functional theory in VASP, a plane-wave PAW code, using MS2, a meta-GGA functional, with spin. DFT starts from a learned potential's guess (PET-MAD or PET-OMat) where that lies near the starting structure, and from the starting structure too where the guess goes far. A few collinear magnetic orders are tried wherever a moment survives, and the relaxation keeps the starting symmetry unless such an order lowers it. All this is at 0 K, for perfectly ordered crystals, without zero-point energy, spin–orbit coupling, a Hubbard U or long-range dispersion forces. VASP gives the energies, forces and stresses, and our own optimiser moves the atoms and the cell, with the stress corrected for the finite cutoff. In our tests, runs on one structure settled in states up to 0.17 eV per atom apart, and volumes were up to 8% too small.", "caveats": ["In our tests on magnetic metals, MS2's runs in VASP on one structure settled in states up to 0.17 eV per atom apart."]}, "structure": {"cell": {"a": 5.842}, "sites": [["Mn", "4a", 0, 0, 0], ["Ni", "4c", 0.25, 0.25, 0.25], ["Sb", "4b", 0.5, 0.5, 0.5]], "relaxed_in": "MS2", "starting_structure": "a measured one from the Crystallography Open Database", "before_relaxation": {"space_group": "F-43m", "cell": {"a": 5.927}, "sites": [["Mn", "4a", 0, 0, 0], ["Ni", "4c", 0.25, 0.25, 0.25], ["Sb", "4b", 0.5, 0.5, 0.5]]}}, "values": {"volume_Å3_per_atom": 16.61, "density_g_per_cm3": 7.84, "formation_energy_eV_per_atom": -0.286, "band_gap_eV": 0.0, "magnetic_order": "ferromagnetic", "net_spin_moment_μB_per_formula_unit": 4.01, "largest_atomic_spin_moment_μB": 3.73}, "measured": ["Measured at an unlisted temperature: a = 5.927 Å (Otto et al., Journal of Physics: Condensed Matter 1, 2341, 1989; COD 1538915). The relaxed volume is 4.2% smaller."], "notes_on_the_results": {"notes": ["Relaxed MnNiSb: space group F-43m, 3 atoms in the primitive cell, 16.61 Å³ per atom, 7.84 g/cm³", "Neighbours: Mn has 4 Ni at 2.53 Å and 6 Sb at 2.92 Å. Ni has 4 Mn at 2.53 Å and 4 Sb at 2.53 Å. Sb has 4 Ni at 2.53 Å and 6 Mn at 2.92 Å.", "Formation energy: −0.286 eV per atom, from antiferromagnetic distorted δ-Mn (space group I4/mmm, not its usual form), ferromagnetic fcc Ni (space group Fm-3m) and rhombohedral Sb (space group R-3m).", "Magnetism: ferromagnetic, with a net moment of 4.01 μB per formula unit (μ₀M = 0.938 T). The moments within atomic spheres, whose radii are about 0.4 of each atom's shortest bond and so grow with it, are Mn 3.73, Ni 0.20, Sb −0.06 μB.", "This is the lowest state found from five collinear starts. On the structure relaxed from parallel spins, rougher runs with fewer k-points give the states these energies in meV per Mn, by the share of Mn–Mn pairs that are opposed: parallel, 0; 1/4 at 4.13 Å and half at 5.84 Å, +91; 2/3 at 4.13 Å and none at 5.84 Å, +181; 2/3 at 4.13 Å and 1/3 at 5.84 Å, +203. With each relaxed and with the full k-points, the best other state of short period lies 165 meV per Mn higher. An order that turns over less often, as with two layers up and two down, or unevenly, as with one spin in four, lies closer to parallel spins, at +91 meV per Mn in the rougher runs, but isn't counted as the best other state. The list leaves out further states, from +222 up.", "Band gap (MS2): none, so it is a metal. The density of states at the Fermi level, averaged over about 0.1 eV, is 0.26 per eV per atom. Its spin polarisation is 81%, in favour of the majority spin. It is on the verge of being a half-metal, and isn't counted as one: the minority spin has a gap of 0.43 eV, with the Fermi level within 0.05 eV of its lower edge."]}, "run_times": {"this_calculation": ["VASP, MS2 single point, 5 runs (spin-polarised, light settings): from 84 s (3 atoms, 5×5×5 k-mesh) to 25 min (12 atoms, 128 k-points) on 4 vCPUs, summing to 47 min.", "VASP, MS2 single point, 2 runs (spin-polarised): 10 min (6 atoms, 490 k-points) and 11 min (12 atoms, 128 k-points, light settings) on 16 vCPUs.", "The learned potential PET-OMat, finite-difference Hessian to precondition DFT's relaxation, 3 runs: from 8 s (3 atoms) to 14 s (6 atoms) on 4 vCPUs, summing to 34 s.", "VASP, MS2 relaxation, 3 runs (spin-polarised, 3 steps): from 3.6 min (3 atoms, 7×7×7 k-mesh) to 16 min (3 atoms, 13×13×13 k-mesh) on 16 vCPUs (AMD EPYC), summing to 31 min.", "VASP, MS2 single point with band energies (3 atoms, 13×13×13 k-mesh, bands at 145 k-points, spin-polarised): 8.5 min on 16 vCPUs (AMD EPYC).", "Together these used 19 vCPU-hours."]}}